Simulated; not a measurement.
{"formula": "Rb2Mg(H2P2O7)2·2H2O", "space_group": "P-1", "property": "effective masses", "method": {"name": "r²SCAN without spin–orbit coupling or phonons, as the bare bands' conductivity masses, averaged over each edge's carriers at 300 K", "program": "The DFT code and BoltzTraP2 26.3.1", "known_error": "We have no test on bands as narrow as its holes', whose masses depend strongly on the functional, and whose real carriers often hop as small polarons, while in our tests the electrons' masses of 12 semiconductors were 8% off HSE06's."}, "notes": ["A carrier's mass is the harmonic mean over directions.", "The distance to the next band is the least at one k-point, among the states within 0.1 eV of the edge.", "A density-of-states mass gives the effective density of states at 300 K, and can lie under the conductivity mass where a band isn't parabolic.", "Values are capped at 50 mₑ. A heavier mass is only rough, and the interpolation's noise can make it far too light.", "Coordinates of k are in the reciprocal axes of the conventional cell.", "The remaining notes are on the crystal's structure and ground state.", "The gap in r²SCAN is typically 20 to 30% too narrow, by our tests."], "structure": {"cell": {"a": 6.925, "b": 7.403, "c": 7.76, "alpha": 81.58, "beta": 70.35, "gamma": 85.1}, "sites": [["Rb", "2i", 0.3979, 0.7763, 0.2114], ["Mg", "1a", 0, 0, 0], ["H", "2i", 0.1233, 0.1852, 0.6459], ["H", "2i", 0.121, 0.3185, 0.7877], ["H", "2i", 0.2411, 0.4611, 0.0389], ["H", "2i", 0.4231, 0.2338, 0.4165], ["P", "2i", 0.1548, 0.2328, 0.2563], ["P", "2i", 0.2618, 0.6919, 0.7456], ["O", "2i", 0.0626, 0.2073, 0.7749], ["O", "2i", 0.087, 0.7273, 0.6473], ["O", "2i", 0.1857, 0.1136, 0.1078], ["O", "2i", 0.2339, 0.1564, 0.411], ["O", "2i", 0.2418, 0.4983, 0.842], ["O", "2i", 0.2504, 0.4231, 0.1686], ["O", "2i", 0.2469, 0.8373, 0.8654], ["O", "2i", 0.4551, 0.7088, 0.5689]], "relaxed_in": "r²SCAN", "starting_structure": "a calculated one from the Materials Project"}, "values": {"electron_mass_mₑ": 0.52, "electron_masses_by_direction_mₑ": {"at 20° from a": 0.5, "at 17° from the normal to the ab plane": 0.52, "at 24° from b": 0.54}, "electron_density_of_states_mass_mₑ": 0.51, "effective_density_of_conduction_states_at_300_K_per_cm3": 9.3e+18, "conduction_bottom_at": "Γ", "distance_to_the_next_conduction_band_eV": 2.1, "hole_mass_mₑ": 46, "hole_masses_by_direction_mₑ": {"at 13° from b": 32, "at 5° from a": 42, "at 11° from the normal to the ab plane": "over 50"}, "hole_density_of_states_mass_mₑ": 21, "effective_density_of_valence_states_at_300_K_per_cm3": 2.4e+21, "valence_top_at": "near k = (0.19, −0.35, 0.49)", "distance_to_the_next_valence_band_eV": 0.0}, "ground_state": {"method": "r²SCAN", "program": "dft", "energy_above_hull_meV_per_atom": 0, "magnetic_order": "none"}, "notes_on_the_results": {"notes": ["Holes, whose edge lies at a point near k = (0.19, −0.35, 0.49): 31.8 mₑ at 13° from b, 42.3 at 5° from a and 94 at 11° from the normal to the ab plane, with a harmonic mean of 45.6. Their density-of-states mass, with all bands and valleys, is 21.1 mₑ. At the edge's own wavevector, the next band lies 0.11 eV lower. Among the states within 0.1 eV of the edge, that vertical distance falls to zero."]}, "run_times": {"this_property": ["r²SCAN single point with band energies, 6 runs (31 atoms, 36 k-points): from 6 s (bands at 1 k-point) to 23 s (bands at 320 k-points) on 16 vCPUs (AMD EPYC), summing to 93 s.", "BoltzTraP2, band interpolation and Boltzmann transport (31 atoms, 6 bands, 453 irreducible k-points): 9 s on 4 vCPUs (AMD EPYC).", "Together these used 25 vCPU-minutes."]}}